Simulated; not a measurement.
{"material": "amorphous La₅₂Al₄₈ oxide", "nominal_atomic_percent": {"Al": 19.2, "La": 20.8, "O": 60.0}, "how_its_cells_were_made": "The learned potential PET-MAD-S 1.6 cooled 6 melts of about 100 atoms (starting temperature 3700 to 3900 K) at 80 to 86 K/ps, with its pressure corrected to DFT's, to 45% of their starting temperature, and then to 300 K in a few ps. VASP, in r²SCAN+rVV10 without spin, then relaxed each glass's atoms and volume at 0 K. Springs kept the hot anions from pairing. So fast a quench leaves more disorder than a real glass has, and the composition may really crystallise or unmix.", "cell": "Number 2 of 6. One cell's values scatter about the glass's.", "atoms_in_the_cell": {"Al": 19, "La": 21, "O": 60}, "structure": {"method": "A learned potential's quench, last relaxed in r²SCAN+rVV10 by our DFT code.", "cubic_cell_side_angstrom": 11.265, "positions_angstrom": {"Al": [[1.3, 0.98, 2.27], [4.51, 7.11, 6.57], [1.42, 6.49, 0.78], [1.81, 4.48, 9.8], [10.03, 3.5, 9.24], [6.82, 2.19, 8.17], [8.09, 0.14, 6.12], [10.93, 6.39, 8.36], [7.86, 8.35, 10.53], [7.67, 3.82, 0.06], [0.47, 8.96, 9.68], [11.1, 2.75, 4.33], [10.8, 1.07, 7.1], [4.15, 1.34, 3.22], [2.51, 3.61, 3.67], [4.07, 3.37, 9.14], [9.4, 6.55, 1.36], [0.64, 9.66, 4.24], [2.46, 9.14, 6.92]], "La": [[3.36, 7.5, 9.81], [9.09, 0.37, 10.69], [2.26, 9.55, 1.4], [5.34, 0.77, 0.14], [6.84, 6.0, 8.67], [3.49, 7.12, 3.65], [8.99, 4.27, 6.28], [4.65, 4.58, 0.83], [5.66, 8.46, 1.24], [5.62, 10.12, 4.56], [10.86, 3.63, 1.16], [1.55, 1.19, 10.16], [5.94, 9.89, 8.51], [1.95, 4.98, 6.59], [9.06, 9.76, 2.74], [5.38, 3.32, 5.77], [2.56, 0.88, 6.06], [9.27, 8.54, 6.86], [11.13, 6.55, 4.17], [7.06, 6.46, 4.11], [7.6, 1.99, 3.1]], "O": [[9.03, 8.03, 0.53], [9.71, 2.94, 3.31], [8.73, 5.01, 0.86], [2.79, 7.47, 6.34], [3.1, 7.04, 1.11], [2.57, 0.7, 3.6], [1.27, 5.88, 8.87], [7.12, 9.98, 6.55], [10.52, 8.0, 8.88], [7.29, 3.86, 7.81], [3.94, 3.08, 2.77], [8.02, 11.26, 4.36], [6.65, 2.84, 1.11], [1.05, 0.74, 7.91], [9.11, 6.85, 3.07], [5.05, 7.65, 8.14], [10.33, 8.94, 4.64], [7.84, 8.36, 8.78], [4.21, 9.58, 10.81], [3.91, 2.42, 10.62], [2.6, 0.51, 1.01], [7.19, 9.95, 10.93], [1.49, 9.97, 5.72], [11.15, 6.19, 1.58], [1.79, 4.84, 0.29], [8.99, 2.88, 10.55], [11.23, 4.24, 5.25], [4.08, 9.21, 2.83], [11.26, 10.51, 10.32], [1.38, 8.25, 3.39], [5.4, 6.2, 2.44], [4.48, 5.37, 6.5], [6.48, 7.22, 10.74], [0.07, 1.45, 5.45], [9.99, 2.47, 7.84], [6.95, 0.96, 9.4], [1.16, 7.95, 11.01], [0.41, 10.73, 2.82], [1.09, 2.72, 3.03], [9.71, 5.16, 8.72], [0.2, 1.49, 0.85], [11.01, 6.54, 6.6], [0.33, 3.4, 10.03], [5.45, 0.51, 2.37], [5.31, 7.75, 5.17], [7.22, 4.09, 4.6], [3.95, 10.15, 6.9], [2.85, 3.2, 5.35], [8.58, 0.45, 1.54], [6.37, 4.45, 10.36], [9.58, 11.07, 7.0], [7.29, 1.62, 6.56], [7.0, 8.83, 3.12], [5.04, 2.47, 8.0], [1.89, 8.97, 8.59], [3.77, 5.05, 9.77], [2.42, 3.38, 8.46], [2.07, 5.29, 3.75], [8.06, 6.47, 6.33], [4.89, 1.21, 4.84]]}}, "density": {"method": "The volume that VASP's r²SCAN+rVV10 gave after the learned potential's quench.", "known_error": "It was 4% from the measured density (root mean square) in 45 oxide glasses and dense films.", "g_per_cm3": 5.1}, "thermal_conductivity": {"method": "Calculated by the harmonic theory of Allen and Feldman, in r²SCAN+rVV10 without spin, by our plane-wave PAW DFT code. That relaxed the cell's atoms again at its volume, to 0.003 eV/Å, and found its force constants by perturbation theory, at 500 eV and Γ. They were interpolated to 4×4×4 wavevectors, with the long-ranged forces of the Born charges. A mode's diffusivity sums its couplings to the others by the heat flux, and we gave that sum's delta function a Gaussian's standard deviation of 1.1 meV, which is four spacings of the lower half of the modes. The modes have Bose–Einstein statistics, and the structure is frozen at every temperature. Anharmonicity, the long free paths of sound waves, any electrons' heat and a film's interfaces are left out.", "known_error": "It usually reads low, and it failed its check on films. For about 55 bulk oxide glasses at room temperature, it gave a median 0.8 of the measured value, and 0.65 to 1.1 for eight in ten. About a quarter of those were measured as diffusivities, which we multiplied by our own heat capacities. For 19 oxide and nitride films the median was 0.8 too, but that range was 0.5 to 1.6, and it predicted the changes between one laboratory's films no better than assuming none. In–Zn and In–Ga–Zn oxides read 0.45 to 0.75, and no oxide of Hf or Zr could be checked. Other temperatures are nearly unchecked, and the cold values can be much lower still, as Si₃N₄'s was at 100 K.", "at_300_k_w_per_m_k": 0.781, "along_x_y_and_z_at_300_k_w_per_m_k": [0.811, 0.775, 0.756], "by_temperature_w_per_m_k": {"100 K": 0.398, "150 K": 0.55, "200 K": 0.656, "250 K": 0.729, "300 K": 0.781, "400 K": 0.844, "500 K": 0.879, "600 K": 0.9}}, "dielectric_response": {"method": "Perturbation theory in r²SCAN+rVV10 by our DFT code, on a shifted 2×2×2 mesh, with the ions' part from the harmonic modes at Γ. One soft mode can dominate that part in a cell.", "known_error": "These weren't themselves checked against measurements. In 356 oxide cells both constants were a median 2% above those of a method in VASP, whose static constant erred by about 25% against measured oxides. That one was 1.6 to 1.8 times too high for five of nine films with much La or Zr, and only 0.4 to 0.6 of the four highest measured constants, those of Nb₂O₅, SrTa₂O₆, LaLuO₃ and a bismuth borate.", "electronic_dielectric_constant": 3.64, "static_dielectric_constant": 18.5, "mean_born_charges_e": {"Al": 2.67, "La": 3.99, "O": -2.24}}, "run_times": ["r²SCAN+rVV10 relaxation, perturbation theory with a field and Allen–Feldman sums in our DFT code (100 atoms): 518 s on 16 vCPUs (AMD EPYC)."]}